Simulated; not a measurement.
{"formula": "GeO2", "space_group": "P3_121", "property": "a dopant's or impurity's charge states, levels and formation energy", "of": {"defect": "interstitial C"}, "series": ["Guests between the atoms in GeO2 (P3_121)", "C between the atoms in different crystals"], "results": {"r²SCAN": {"method": {"name": "r²SCAN supercell at one k-point, searched from several starting structures in PBEsol, with more supplied afterwards, corrected for its size, and set against HSE06's band edges, with the energies of the states that are stable or nearly so from a larger supercell of 162 atoms", "program": "VASP 6.6.1 for the supercells and the alignment of the band edges, and our DFT code for the host's permittivities, gap in HSE06 and competing phases, with our own scripts for the search, the relaxations and the size correction", "known_error": "As it's run here, against 10 measured levels of interstitials (all in Si or Ge), this method was 0.08 eV off on average, or 7% of the gap (18% at worst), where guessing mid-gap is 27% off. Any that it didn't find in the gap (2) count as at its edge. That passed our mark. The tests of the method as it's run here weren't blind: the calculation, and our rules for which values count, were refined after results on those cases had been seen, though nothing was fitted to them. Formation energies were checked only for 8 interstitial 3d metals in Si, and were 0.43 eV (16%) from measured ones on average, and mostly too low.", "formation_energies": "They are VASP's, all lowered by 0.01 eV, which is our DFT code's difference from it on single points at a charge of +2, each with its own elements. That is because VASP's PAW files here are lighter."}, "values": {"host_band_gap_in_HSE06_eV": 5.49, "stable_charges": [2, 0], "further_charges_may_be_stable": true, "transition_levels": [{"charges": "+2/0", "above_valence_band_eV": 3.16, "below_conduction_band_eV": 2.32}], "formation_energy_with_fermi_level_at_valence_band_top_eV": {"+2": -3.08, "+1": 0.76, "0": 3.25}, "formation_energy_with_fermi_level_in_mid_gap_eV": 2.41, "growth_for_these_energies": {"favours_the_defect": "most", "chemical_potentials_from_elements_at_0_K_eV": {"C": 0.0}, "in_equilibrium_with": ["elemental C"]}}, "bader_charges": {"method": "Bader's partition of r²SCAN's density in our DFT code, on VASP's structures and spins, in units of e. They are usually much smaller than formal charges.", "by_the_cell's_charge": {"+4": {"guest": 2.35, "nearest_neighbours": [{"element": "O", "count": 3, "mean_charge": -1.2, "in_the_perfect_crystal": -1.27}]}, "+2": {"guest": 2.41, "nearest_neighbours": [{"element": "O", "count": 3, "mean_charge": -1.24, "in_the_perfect_crystal": -1.27}]}, "0": {"guest": 0.46, "nearest_neighbours": [{"element": "O", "count": 1, "mean_charge": -1.16, "in_the_perfect_crystal": -1.27}]}}}, "second_code": {"method": "Our DFT code repeated the stable states in r²SCAN as single points on VASP's structures and spins, with its own PAW files and its own energies of the elements. It then searched each for a lower electronic state, with the spin free and the atoms held. The structures, the band edges, any change in a larger supercell and any hydrogen-like estimate are taken from the first calculation, so those aren't checked.", "levels_above_valence_band": {"(+2/0)": {"VASP_eV": 3.16, "dft_eV": 3.14, "difference_as_percent_of_the_gap": -0.3}}, "formation_energy_from_the_elements_in_mid_gap": {"VASP_eV": 2.42, "dft_eV": 2.41, "difference_as_percent": -0.3}, "search_by_charge": {"+4": "It found no state more than 0.05 eV lower.", "+2": "It found no state more than 0.05 eV lower.", "0": "It found no state more than 0.05 eV lower."}}}, "HSE06": {"method": {"name": "HSE06 supercell at one k-point, with the atoms relaxed from where r²SCAN left them after a search in PBEsol, and also from where the other hybrid did, and from the structures that were supplied afterwards, and corrected for its size, with r²SCAN's changes of energy in a larger supercell of 162 atoms", "program": "Our DFT code, after the semilocal runs in VASP 6.6.1, with our own scripts for the search, the relaxations and the size correction", "known_error": "As it's run here, against 9 measured levels of interstitials (all in Si or Ge), this method was 0.13 eV off on average, or 12% of the gap (28% at worst), where guessing mid-gap is 26% off. Any that it didn't find in the gap (2) count as at its edge. That missed our pass mark, since it lacked over a fifth of the levels. It gave no value for 1 more. The tests of the method as it's run here weren't blind: the calculation, and our rules for which values count, were refined after results on those cases had been seen, though nothing was fitted to them."}, "values": {"host_band_gap_eV": 5.59, "stable_charges": null, "transition_levels": [{"charges": "+4/+2", "above_valence_band_eV": null, "below_conduction_band_eV": null}, {"charges": "+2/0", "above_valence_band_eV": 3.28, "below_conduction_band_eV": 2.31}]}}, "DD-RSH-CAM": {"method": {"name": "DD-RSH-CAM supercell at one k-point, with the atoms relaxed from where r²SCAN left them after a search in PBEsol, and also from where the other hybrid did, and from the structures that were supplied afterwards, and corrected for its size, with r²SCAN's changes of energy in a larger supercell of 162 atoms", "program": "Our DFT code, after the semilocal runs in VASP 6.6.1, with our own scripts for the search, the relaxations and the size correction", "known_error": "As it's run here, against 9 measured levels of interstitials (all in Si or Ge), this method was 0.23 eV off on average, or 20% of the gap (54% at worst), and mostly too high, where guessing mid-gap is 26% off. Any that it didn't find in the gap (2) count as at its edge. That missed our pass mark, since it lacked over a fifth of the levels. It gave no value for 1 more. The tests of the method as it's run here weren't blind: the calculation, and our rules for which values count, were refined after results on those cases had been seen, though nothing was fitted to them."}, "values": {"host_band_gap_eV": 8.38, "stable_charges": null, "transition_levels": [{"charges": "+4/+2", "above_valence_band_eV": null, "below_conduction_band_eV": null}, {"charges": "+2/0", "above_valence_band_eV": 4.98, "below_conduction_band_eV": 3.4}]}}}, "agreement": "This defect has no settled list of stable charges in HSE06 or DD-RSH-CAM, so the functionals aren't compared on those, or on whether it has donor or acceptor levels. The one level that can be compared is (+2/0): r²SCAN, HSE06 and DD-RSH-CAM put it 58%, 59% and 59% of the way up their gaps, and differ by 1% of the gap. Levels that aren't settled in HSE06 and DD-RSH-CAM are left out of this comparison, and may differ more. These results aren't independent: they share the structures that were supplied, the hybrids otherwise start from r²SCAN's structures and spins, or from each other's, and try no other charge, and r²SCAN takes HSE06's band edges.", "formation_energy_from_the_elements_in_mid_gap": {"about": "The guest comes from its element at 0 K, and any atom that it replaces returns to its own, so no compound limits their chemical potentials. The Fermi level is in the middle of HSE06's gap, and each method has its own lowest charge there. The elements have r²SCAN's structures and magnetic orders in each method, but for weak moments and moves worth under 0.05 eV, and any change that r²SCAN found in a larger supercell is added in each, unless the notes on HSE06 say otherwise. Unless it's noted otherwise, the r²SCAN and rev-vdW-DF2 values are VASP's, shifted by our DFT code's difference from it on single points in r²SCAN. The HSE06 value comes from the same code and supercells as its levels, with no dispersion forces. The rev-vdW-DF2 value comes from single points in VASP on r²SCAN's structures and spins, at each charge within 0.5 eV of the lowest in r²SCAN. HSE06's and rev-vdW-DF2's formation energies haven't been checked against measurements.", "r²SCAN": {"program": "VASP, shifted towards our DFT code", "charge": 2, "energy_eV": 2.41}, "HSE06": {"no_value": "It isn't settled in this method."}, "rev-vdW-DF2": {"program": "VASP, shifted towards our DFT code", "charge": 2, "energy_eV": 1.48}, "agreement": {"on_the_sign": "they agree", "spread_eV": 0.93, "spread_as_percent_of_the_mean_size": 48}}, "explaining_quantities": {"about": "These are for the first supercell, and the charges that came out stable, except those whose energy is only an estimate. Each functional relaxes from the last one's structure, and stops once it's predicted to gain under 8 meV more (16 in r²SCAN, after its first step), so distances may be a few hundredths of an Å off its own minimum, or still the last one's. One k-point can split bonds that should be equal, by as much as 6% for a soft centre in a narrow gap, and so a splitting of that size doesn't show a real distortion. A guest's move off its site may be false too. Orbitals are Kohn–Sham ones at the supercell's one k-point, which misses the band edges, and count from that functional's own valence-band top with no correction for the cell's charge, so they aren't transition levels. The nearest atoms needn't all be bonded.", "host_band_edges_on_r²SCAN's_structure_with_the_mean_potentials_aligned": {"r²SCAN": {"valence_band_top_eV": 0.0, "conduction_band_bottom_eV": 4.24}, "HSE06": {"valence_band_top_eV": -0.88, "conduction_band_bottom_eV": 4.61}}, "host_static_permittivity_in_r²SCAN_principal_values": [5.9, 5.9, 6.0], "r²SCAN": {"moments_and_shares": "within VASP's atomic spheres", "by_charge": {"+4": {"is_settled": false, "nearest_atoms_Å": {"O": [1.28, 1.3, 1.32], "Ge": [2.7]}, "largest_move_of_a_host_atom_Å": 1.32, "the_cell's_moment_μB": 0, "highest_filled_orbital": {"eV": 0.42, "percent_on_the_guest": 0}, "lowest_empty_orbital": {"eV": 4.11, "percent_on_the_guest": 1}}, "+2": {"no_atom_moved_in_this_functional": true, "nearest_atoms_Å": {"O": [1.26, 1.3, 1.3, 2.59]}, "largest_move_of_a_host_atom_Å": 1.99, "the_cell's_moment_μB": 0, "highest_filled_orbital": {"eV": 1.56, "percent_on_the_guest": 1}, "lowest_empty_orbital": {"eV": 4.56, "percent_on_the_guest": 0}}, "0": {"nearest_atoms_Å": {"O": [1.19, 2.82], "Ge": [1.97, 1.98]}, "largest_move_of_a_host_atom_Å": 1.29, "the_cell's_moment_μB": 0, "highest_filled_orbital": {"eV": 1.81, "percent_on_the_guest": 8}, "lowest_empty_orbital": {"eV": 4.42, "percent_on_the_guest": 35}}}}, "HSE06": {"moments_and_shares": "Hirshfeld's and Voronoi's, in our DFT code", "by_charge": {"+4": {"is_settled": false, "nearest_atoms_Å": {"O": [1.27, 1.28, 1.3], "Ge": [2.7]}, "largest_move_of_a_host_atom_Å": 1.38, "the_cell's_moment_μB": 0, "highest_filled_orbital": {"eV": 0.39, "percent_on_the_guest": 0}, "lowest_empty_orbital": {"eV": 5.61, "percent_on_the_guest": 1}}, "+2": {"is_settled": false, "nearest_atoms_Å": {"O": [1.25, 1.28, 1.3, 2.61]}, "largest_move_of_a_host_atom_Å": 1.95, "the_cell's_moment_μB": 0, "highest_filled_orbital": {"eV": 1.82, "percent_on_the_guest": 1}, "lowest_empty_orbital": {"eV": 6.11, "percent_on_the_guest": 0}}, "0": {"is_settled": false, "nearest_atoms_Å": {"O": [1.19, 2.81], "Ge": [1.95, 1.96]}, "largest_move_of_a_host_atom_Å": 1.3, "the_cell's_moment_μB": 0, "highest_filled_orbital": {"eV": 2.12, "percent_on_the_guest": 19}, "lowest_empty_orbital": {"eV": 5.95, "percent_on_the_guest": 45}}}}, "DD-RSH-CAM": {"moments_and_shares": "Hirshfeld's and Voronoi's, in our DFT code", "by_charge": {"+4": {"is_settled": false, "nearest_atoms_Å": {"O": [1.25, 1.26, 1.29], "Ge": [2.69]}, "largest_move_of_a_host_atom_Å": 1.42, "the_cell's_moment_μB": 0, "highest_filled_orbital": {"eV": 0.44, "percent_on_the_guest": 0}, "lowest_empty_orbital": {"eV": 8.37, "percent_on_the_guest": 1}}, "+2": {"is_settled": false, "nearest_atoms_Å": {"O": [1.24, 1.26, 1.28, 2.62]}, "largest_move_of_a_host_atom_Å": 1.89, "the_cell's_moment_μB": 0, "highest_filled_orbital": {"eV": 2.38, "percent_on_the_guest": 1}, "lowest_empty_orbital": {"eV": 8.92, "percent_on_the_guest": 0}}, "0": {"is_settled": false, "nearest_atoms_Å": {"O": [1.18, 2.8], "Ge": [1.94, 1.96]}, "largest_move_of_a_host_atom_Å": 1.33, "the_cell's_moment_μB": 0, "highest_filled_orbital": {"eV": 2.7, "percent_on_the_guest": 23}, "lowest_empty_orbital": {"eV": 8.81, "percent_on_the_guest": 43}}}}}, "structure": {"host": {"relaxed_in": "r²SCAN", "relaxed_by": "our DFT code", "cell": {"a": 4.988, "c": 5.674}, "sites": [["Ge", "3a", 0.4511, 0, "1/3"], ["O", "6c", 0.093, 0.6968, 0.4232]], "starting_structure": "a measured one from the Crystallography Open Database"}, "defect_in_r²SCAN": {"supercell_vectors_Å": [[-4.988, -8.639, 0.0], [-9.975, 0.0, 0.0], [0.0, 0.0, -11.349]], "the_16_nearest_atoms_from_the_guest_by_charge_Å": {"+4, not settled": [["O", 1.22, 0.29, -0.28], ["O", -0.75, -0.63, -0.85], ["O", -0.52, 0.35, 1.16], ["Ge", 0.17, 1.87, 1.93], ["Ge", -2.58, -0.87, -0.54], ["Ge", 2.47, -1.05, -0.73], ["O", 2.31, -1.84, 0.81], ["O", -0.27, 3.03, 0.75], ["O", -3.22, 0.71, -0.17], ["O", 1.76, -2.01, -2.01], ["O", -2.68, -1.94, 0.84], ["O", 1.7, 1.5, 2.64], ["O", -0.77, 2.84, -2.09], ["O", -0.68, -3.6, -0.28], ["O", 1.84, 1.54, -3.03], ["Ge", -1.63, -3.31, 1.17]], "+2": [["O", 0.99, -0.04, -0.77], ["O", -0.75, 1.06, -0.02], ["O", -0.34, -0.99, 0.77], ["O", -1.02, -0.75, -2.26], ["O", 2.12, 0.51, 1.63], ["Ge", 0.41, 0.28, -2.68], ["Ge", 0.72, -2.46, 1.07], ["Ge", -1.94, 1.69, 1.22], ["O", 1.69, -2.9, -0.32], ["O", -0.87, 2.11, 2.53], ["O", -3.01, 0.4, 1.72], ["O", 1.73, -2.13, 2.47], ["O", -3.5, 0.09, -1.28], ["O", -1.01, -0.91, 3.49], ["Ge", 3.15, 1.79, 1.0], ["O", 2.09, 3.11, 0.53]], "0": [["O", -1.17, 0.08, -0.21], ["Ge", 1.26, 1.31, -0.75], ["Ge", 0.38, -1.35, 1.39], ["O", 2.26, 1.54, 0.71], ["O", -0.47, -0.69, 2.8], ["O", 0.21, 2.68, -1.15], ["O", -0.36, -2.85, 0.77], ["O", -0.55, -0.54, -2.93], ["O", 2.04, -1.66, 1.88], ["O", 2.27, 0.92, -2.15], ["O", 2.6, -1.68, -1.08], ["O", -0.55, 2.85, 1.71], ["O", -2.51, -1.94, -1.22], ["Ge", -2.26, -0.76, -2.52], ["O", -2.96, 1.65, 0.78], ["Ge", -1.38, -3.16, -0.65]]}}}, "notes": {"on all the methods": ["Charges from +4 to 0 were calculated, in a supercell of 72 atoms whose images lie 10.0 Å apart. There, at one mean-value k-point, away from Γ, VASP relaxed 101 defect structures with PBEsol, and then, with r²SCAN, the best at each charge that the defect held. A relaxation stops, often at its first step in the second functional, once it is predicted to gain under 4 meV more in the first or 8 meV in the second (16 after its first step), and that gain is counted. One that runs out of steps may have up to 50 meV left. The size correction (after Kumagai and Oba) uses a static permittivity of 5.9 to 6.0 by axis. Of the structures in PBEsol, 60 began from random places, at charges of +4, +3, +2, +1 and 0, and six of these came to no usable end. Where PBEsol left other forms near the best there, the lowest few were relaxed in r²SCAN too. Last, nine in PBEsol began from the best structure of a nearby charge. That stage found no clearly lower state that is counted. Since the first supercell's size can decide between close structures, three more of them, at charges of +4 and +2, were relaxed in r²SCAN in a larger one too. No clearly lower state came of that. After all that, three more structures were supplied, since other runs of ours suggested a lower state or a further stable charge. At +3, +2 and +1 there were three that we had reached by relaxations, at this charge or others, from a structure that our searches by DFT had found for another guest in this crystal. Each was relaxed in r²SCAN in the first supercell and, if it was sound there, in the larger one, which decides. That lowered r²SCAN's own state by 0.38 eV at +3, 0.86 eV at +2 and 0.14 eV at +1. Each form that we had reached so was also tried in PBEsol at any nearby charge where it seemed promising, and only the best were supplied.", "At a charge of +4 at least one starting structure didn't settle, or moved atoms too far out for this cell, and is left out. No run was made at a negative charge, since the search stops where PBEsol shows no level of the defect's own for more electrons, so such a state isn't ruled out.", "But for what was supplied, only its likeliest places and some random ones were calculated, so a lower one may have been missed.", "A guest that takes a host atom's site, and leaves that atom between the others, can count as this defect too, but the search often misses such forms. The values aren't compared with those of the two as separate defects, which may cost less.", "At a charge of +4 the larger supercell changed the energy by far more than is usual, so the two cells may have relaxed to different structures, and the energies and levels there are less sure.", "Only the nearest neighbours are listed, so longer bonds may be left out.", "Every value leaves out spin–orbit coupling, which in r²SCAN hardly changes the host's gap.", "The host was relaxed with its symmetry kept. On a coarser k-mesh that both codes took, VASP's gap with the supercell's PAW files differs from our DFT code's in HSE06 by −0.032 eV (−0.6%), and in DD-RSH-CAM by −0.039 eV (−0.5%).", "DD-RSH-CAM's share of exact exchange comes from the electronic permittivity in r²SCAN, and wasn't made self-consistent. Fitted to the screening in the random-phase approximation on r²SCAN's bands, its inverse range is 1.37 Å⁻¹.", "The search can still miss a lower structure. In 91 settled defects of a random sample, twelve further random starting structures at each charge that they held lowered the least energy at some Fermi level by over 0.1 eV in 11, in r²SCAN's first supercell. The median of those falls was 0.4 eV (17% of the gap), and the largest 1.9 eV. Counting unstable charges too, 27 of 424 states fell by over 0.1 eV. This record's values include no such further random structures.", "To scale any error here, 0.1 eV is 1.8% of this crystal's gap in HSE06. The tests and other runs of ours that the methods' notes cite mostly used earlier builds of the programs."], "on r²SCAN": ["Aligned by the mean electrostatic potential, HSE06's valence-band top lies 0.88 eV below r²SCAN's, and its conduction-band bottom 0.37 eV above r²SCAN's, whose gap is 4.24 eV with the supercell's settings. Unless it is said below, a deep level stays put while those edges move, so its depth changes by that edge's shift.", "With r²SCAN, VASP also relaxed the states that are stable or nearly so in a larger supercell, of 162 atoms whose images lie 14.3 Å apart, and corrected them likewise. That changed their energies by +1.10 eV at +4, +0.76 eV at +3, +0.43 eV at +2, +0.05 eV at +1 and −0.04 eV at 0. The results include those changes, while the structures are the first cell's. Any other charge takes the change of the nearest one that was repeated. Counting from the valence-band top, the first cell alone gave (+4/+2) at 1.93 eV; (+2/0) at 3.40 eV. Not all of that is settled. A still larger cell might move (+4/+2), (+2/0) and the formation energy by up to as much again, either way.", "The level (+2/0) takes more than one electron at once (negative U), and there the charge +1 lies 0.67 eV higher.", "At a charge of +2, it has 3 O at 1.26 to 1.30 Å, and one Ge atom has moved 2.0 Å away from it. At a charge of +4, it has 3 O at 1.28 to 1.32 Å, and 3 Ge atoms have moved 1.2 to 1.3 Å away from it. At a charge of 0, it has 1 O at 1.19 Å, and one O atom has moved 1.3 Å away from it.", "The following capture's numbers are only for information, and aren't settled, since the energy of one of its two charges isn't. At a charge of +4 the defect can capture an electron from the conduction-band bottom, which frees 3.68 eV. The atoms then rearrange, by 21.0 amu^½ Å in mass-weighted distance, and give 1.70 eV to phonons, so the emission peaks at 1.97 eV. That relaxation includes its change of +0.09 eV from the first supercell to the larger one in r²SCAN, since that cell changed the two charges' energies unequally. Of the first supercell's 1.61 eV, 0.29 eV is the correction for the cell's size, mostly for the ions' polarisation beyond it. The motion and its forces are only those within the cell. An atom moves by 1.5 Å or more, even to the nearest copy of the final structure. Any error in HSE06's gap passes into these energies. So this capture's relaxation may include a step from one well to another, which one pair of parabolas doesn't describe, and no phonon energy, Huang–Rhys factor, barrier or width is given. This capture is at the level (+4/+3), 1.81 eV above the valence-band top and 3.68 eV below the conduction-band bottom. That isn't among the levels above, since the state at a charge of +3 misses being stable by 0.22 eV where it comes nearest. In that state, with one unpaired electron and 43% of the atoms' spin on one Ge, it has 3 O at 1.29 Å, and one Ge atom has moved 2.1 Å away from it.", "At a charge of +4, but for the move of the valence-band top to HSE06's, holes are bound hardly more deeply than in the perfect crystal, if at all, and may lie on the host. So that charge isn't counted. Whether a charge more positive than +2 is stable isn't known, since that turns on an energy that this method can't give.", "These numbers aren't settled, and are only for information. With the Fermi level at the valence-band top, the formation energy came out at −6.25 eV at a charge of +4 and −4.45 eV at +3. Counted from the valence-band top, the runs put the level (+4/+2) at 1.59 eV.", "With the Fermi level less than 1.54 eV above the valence-band top its energy is below zero, so it would form until it had pushed the Fermi level back.", "HSE06 often makes so wide a gap too narrow, by a few tenths of an eV or, in the widest, by over 2 eV, so levels may lie further from one edge or both than is given, and one just inside the true gap may be missed. The edges' error also passes into the formation energies of charged states, and of those with a shallow or localised carrier.", "The chemical potentials rest on energies at 0 K in r²SCAN, by our DFT code, of the elements, the host and any competing phases, each relaxed within its symmetry and searched for lower magnetic states in small cells. Those phases were picked from lists of known and predicted crystals by earlier calculations and learned potentials' estimates, so one may have been missed. Unmeasured cells that seem to be only the host with a little of the guest weren't counted.", "Between the charges +4 and +2 this C's Bader charge changes by only 0.06 e, so the carriers that make that difference probably lie mostly on the host's atoms.", "At a charge of +2 it has pushed one Ge so far that it may have taken that atom's site, and left that atom as the interstitial. The two may then cost less apart."], "on HSE06": ["Our DFT code then relaxed the perfect cell and nine of the defect's structures in HSE06, on the same lattice. The perfect cell's atoms moved by up to 0.06 Å, which gained 0.80 eV, and the defect's structures were given the same moves beforehand. The valence-band top and the gap of 5.58 eV are HSE06's by our DFT code for the crystal's own cell, whose atoms were relaxed likewise, but on a k-mesh and with its symmetry kept. That widened the gap by 0.10 eV.", "The study in r²SCAN has these doubts. At a charge of +4, but for the move of the valence-band top to HSE06's, holes are bound hardly more deeply than in the perfect crystal, if at all, and may lie on the host. So that charge isn't counted. Whether a charge more positive than +2 is stable isn't known, since that turns on an energy that this method can't give. The hybrid started only from what was supplied, and from that study's structures and what those became in the other hybrid, so a level beside a charge of +4 isn't settled here either.", "At each structure's end our DFT code searched for a lower electronic state, with the net spin free. The atoms were held in that search, so it can miss a state that is lower only once they have moved. For the states that count it found none more than 0.03 eV lower.", "At a charge of +2 the defect was also relaxed from the structure and spin that it has in DD-RSH-CAM, which gave no clearly lower state that it holds tightly. Last, this hybrid relaxed the defect straight from each supplied structure. At +3, +2 and +1 that gave the state that counts, whose gain on relaxing is from there.", "With r²SCAN, VASP also relaxed the states that are stable or nearly so in a larger supercell, of 162 atoms whose images lie 14.3 Å apart, and corrected them likewise. That changed their energies by +1.10 eV at +4, +0.76 eV at +3, +0.43 eV at +2, +0.05 eV at +1 and −0.04 eV at 0. HSE06 wasn't run in that cell, and its energies at those charges are given the same changes. A still larger cell might move a level by up to as much again, either way. Any other charge takes the change of the nearest one that was repeated.", "As the Fermi level rises through the gap, the defect's charge seems to go from +4 to +2, then 0. (+4/+2) isn't settled, and came out 1.62 eV above the valence-band top and 3.96 eV below the conduction-band bottom. It takes more than one electron at once (negative U), and there the charge +3 lies 0.40 eV higher. (+2/0) lies 3.28 eV above the valence-band top and 2.31 eV below the conduction-band bottom. It takes more than one electron at once (negative U), and there the charge +1 lies 0.84 eV higher. No negative state was found to be stable in the gap.", "Counting from the valence-band top, the study from r²SCAN's energies, in HSE06's gap of 5.49 eV on r²SCAN's structure, has (+4/+2) at 1.59 eV; (+2/0) at 3.16 eV. Not all of that study's levels are settled.", "At a charge of +2, it has 3 O at 1.25 to 1.30 Å, and one Ge atom has moved 2.0 Å away from it. At a charge of +4, it has 3 O at 1.27 to 1.30 Å, and 3 Ge atoms have moved 1.2 to 1.4 Å away from it. At a charge of 0, it has 1 O at 1.19 Å, and one O atom has moved 1.3 Å away from it.", "The defect's own relaxation in HSE06 gained 0.39 eV at +4, 0.17 eV at +3, 0.16 eV at +2, 0.10 eV at +1 and 0.16 eV at 0.", "The following capture's numbers are only for information, and aren't settled, since one of its two states isn't counted as stable. At a charge of +4 the defect can capture an electron from the conduction-band bottom, which frees 3.56 eV. The atoms then rearrange, by 20.8 amu^½ Å in mass-weighted distance, and give 1.97 eV to phonons, so the emission peaks at 1.60 eV. That relaxation includes its change of +0.09 eV from the first supercell to the larger one in r²SCAN, since that cell changed the two charges' energies unequally. Of the first supercell's 1.88 eV, 0.31 eV is the correction for the cell's size, mostly for the ions' polarisation beyond it. The motion and its forces are only those within the cell. An atom moves by 1.5 Å or more, even to the nearest copy of the final structure. Any error in HSE06's gap passes into these energies. So this capture's relaxation may include a step from one well to another, which one pair of parabolas doesn't describe, and no phonon energy, Huang–Rhys factor, barrier or width is given. This capture is at the level (+4/+3), 2.02 eV above the valence-band top and 3.56 eV below the conduction-band bottom. That isn't among the levels above, since the state at a charge of +3 misses being stable by 0.40 eV where it comes nearest. In that state, with one unpaired electron and 46% of the atoms' spin on one Ge, it has 3 O at 1.28 Å, and one Ge atom has moved 2.1 Å away from it.", "HSE06 often makes so wide a gap too narrow, by a few tenths of an eV or, in the widest, by over 2 eV, so levels may lie further from one edge or both than is given, and one just inside the true gap may be missed.", "At a charge of +2 it has pushed one Ge so far that it may have taken that atom's site, and left that atom as the interstitial. The two may then cost less apart."], "on DD-RSH-CAM": ["Our DFT code then relaxed the perfect cell and nine of the defect's structures in DD-RSH-CAM, on the same lattice. The perfect cell's atoms moved by up to 0.12 Å, which gained 3.32 eV, and the defect's structures were given the same moves beforehand. The valence-band top and the gap of 8.38 eV are DD-RSH-CAM's by our DFT code for the crystal's own cell, whose atoms were relaxed likewise, but on a k-mesh and with its symmetry kept. That widened the gap by 0.43 eV. DD-RSH-CAM's share of exact exchange falls from 100% at short range to 34% at long range, which is the inverse of the crystal's electronic permittivity, and is half way between at 0.3 Å.", "The study in r²SCAN has these doubts. At a charge of +4, but for the move of the valence-band top to HSE06's, holes are bound hardly more deeply than in the perfect crystal, if at all, and may lie on the host. So that charge isn't counted. Whether a charge more positive than +2 is stable isn't known, since that turns on an energy that this method can't give. The hybrid started only from what was supplied, and from that study's structures and what those became in the other hybrid, so a level beside a charge of +4 isn't settled here either.", "At each structure's end our DFT code searched for a lower electronic state, with the net spin free. The atoms were held in that search, so it can miss a state that is lower only once they have moved. For the states that count it found none more than 0.03 eV lower.", "At a charge of +2 the defect was also relaxed from the structure and spin that it has in HSE06, which gave no clearly lower state that it holds tightly. Last, this hybrid relaxed the defect straight from each supplied structure. At +3 and +2 that gave the state that counts, whose gain on relaxing is from there. At +1 that gave no clearly lower state that is counted.", "With r²SCAN, VASP also relaxed the states that are stable or nearly so in a larger supercell, of 162 atoms whose images lie 14.3 Å apart, and corrected them likewise. That changed their energies by +1.10 eV at +4, +0.76 eV at +3, +0.43 eV at +2, +0.05 eV at +1 and −0.04 eV at 0. DD-RSH-CAM wasn't run in that cell, and its energies at those charges are given the same changes. A still larger cell might move a level by up to as much again, either way. Any other charge takes the change of the nearest one that was repeated. But the hybrid's state takes −0.01 eV at +1 instead, which is r²SCAN's change for another of its structures or spins.", "As the Fermi level rises through the gap, the defect's charge seems to go from +4 to +2, then 0. (+4/+2) isn't settled, and came out 3.36 eV above the valence-band top and 5.02 eV below the conduction-band bottom. It takes more than one electron at once (negative U), and there the charge +3 lies 0.62 eV higher. (+2/0) lies 4.98 eV above the valence-band top and 3.40 eV below the conduction-band bottom. It takes more than one electron at once (negative U), and there the charge +1 lies 0.96 eV higher. No negative state was found to be stable in the gap.", "Counting from the valence-band top, the study from r²SCAN's energies, in HSE06's gap of 5.5 eV, has (+4/+2) at 1.59 eV; (+2/0) at 3.16 eV. That puts (+4/+2) 3.90 eV and (+2/0) 2.32 eV below HSE06's conduction-band bottom. Not all of that study's levels are settled.", "At a charge of +2, it has 3 O at 1.24 to 1.28 Å, and 2 Ge atoms have moved 1.5 to 1.9 Å away from it. At a charge of +4, it has 3 O at 1.25 to 1.29 Å, and 3 Ge atoms have moved 1.3 to 1.4 Å away from it. At a charge of 0, it has 1 O at 1.18 Å, and one O atom has moved 1.3 Å away from it.", "The defect's own relaxation in DD-RSH-CAM gained 1.64 eV at +4, 0.73 eV at +3, 0.62 eV at +2, 0.44 eV at +1 and 0.47 eV at 0.", "In our tests on oxides of Zn, Cd or main-group metals, DD-RSH-CAM's gap was usually wider than the measured one, in nine of them by 0.7 eV on average. So this gap may be too wide, and levels may lie nearer one edge or both than is given."]}, "run_times": ["HSE06 single point, with a search for lower states, in our DFT code (72 atoms): 219 s on 8 vCPUs (AMD EPYC).", "HSE06 relaxation, with a search for lower states, in our DFT code, 7 runs (72 to 73 atoms): 372 to 993 s each on 8 vCPUs (AMD EPYC, Intel Xeon).", "HSE06 band edges of the host in our DFT code (9 atoms): 13 s on 16 vCPUs (AMD EPYC).", "HSE06 relaxation of the host's own cell in our DFT code (9 atoms): 27 s on 8 vCPUs (AMD EPYC).", "HSE06 band edges of the host in our DFT code (9 atoms): 71 s on 8 vCPUs (Intel Xeon).", "DD-RSH-CAM single point, with a search for lower states, in our DFT code (72 atoms): 637 s on 8 vCPUs (Intel Xeon).", "DD-RSH-CAM relaxation, with a search for lower states, in our DFT code, 8 runs (72 to 73 atoms): 417 to 2,397 s each on 8 vCPUs (AMD EPYC, Intel Xeon).", "DD-RSH-CAM band edges of the host in our DFT code (9 atoms): 24 s on 16 vCPUs (AMD EPYC).", "DD-RSH-CAM relaxation of the host's own cell in our DFT code (9 atoms): 123 s on 8 vCPUs (Intel Xeon).", "DD-RSH-CAM band edges of the host in our DFT code (9 atoms): 52 s on 8 vCPUs (Intel Xeon).", "HSE06 relaxation, with a search for lower states, in our DFT code, 4 runs (73 atoms): 17 to 25 s each on one H100.", "HSE06 single point, with a search for lower states, in our DFT code (73 atoms): 17 s on one H100.", "DD-RSH-CAM relaxation, with a search for lower states, in our DFT code, 4 runs (72 to 73 atoms): 27 to 40 s each on one H100.", "HSE06 single point of a reference in our DFT code (4 atoms): 24 s on 8 vCPUs (AMD EPYC).", "r²SCAN single point, with a search for lower states, in our DFT code, 4 runs (72 to 73 atoms): 38 to 85 s each on 8 vCPUs (AMD EPYC, AMD EPYC 9755, Intel Xeon).", "r²SCAN single point of a reference in our DFT code (4 atoms): 4 s on 8 vCPUs (AMD EPYC)."]}